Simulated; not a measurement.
{"formula": "Sr2MgCu3Ge4", "space_group": "P-4m2", "property": "relaxed structure and formation energy", "method": {"name": "r²SCAN", "program": "dft", "known_error": "On alloys and other crystals with few anions or none in our tests, it missed measured formation enthalpies by 0.05 eV per atom and volumes by 1.5% on average. Its competing phases and elements may have used any of our builds. Put on one zero, their energies agreed within 0.13 meV per atom in nine of ten, but about one magnetic run in fifty ended in another state."}, "notes": ["A learned potential took the relaxation's first steps, and DFT finished it. No distortion of lower symmetry was looked for, except any that an order of spins or orbitals brings, so the crystal may be unstable against one.", "The hull is built from a list of measured and predicted phases of these elements, in the same method. Most of those were relaxed by a learned potential and then loosely by DFT, which in a few left the potential's cell as it was.", "In our tests the cohesive energies of 22 transition metals missed by 0.4 eV per atom on average, and a compound carries its elements' errors in proportion.", "The states at the Fermi level are averaged over about 0.1 eV.", "A label such as Cu1 counts that element's sites, in the structure's order.", "The formation energy is relative to fcc Sr (ferromagnetic in r²SCAN, unlike the real metal; the moments lower that metal by about 8 meV per Sr atom), hcp Mg, fcc Cu and diamond Ge.", "Our list of phases has no other structure of this formula, so none was compared."], "structure": {"cell": {"a": 4.28, "c": 10.641}, "sites": [["Sr", "2g", 0, 0.5, 0.2584], ["Mg", "1a", 0, 0, 0], ["Cu", "1b", 0.5, 0.5, 0], ["Cu", "2g", 0, 0.5, 0.6239], ["Ge", "1c", 0.5, 0.5, 0.5], ["Ge", "1d", 0, 0, 0.5], ["Ge", "2g", 0, 0.5, 0.8556]], "relaxed_in": "r²SCAN", "before_relaxation": {"source": "a calculated one from the Alexandria database", "space_group": "P-4m2", "cell": {"a": 4.318, "c": 10.733}, "sites": [["Sr", "2g", 0, 0.5, 0.2573], ["Mg", "1a", 0, 0, 0], ["Cu", "1b", 0.5, 0.5, 0], ["Cu", "2g", 0, 0.5, 0.6246], ["Ge", "1c", 0.5, 0.5, 0.5], ["Ge", "1d", 0, 0, 0.5], ["Ge", "2g", 0, 0.5, 0.8559]]}}, "values": {"formation_energy_eV_per_atom": -0.383, "energy_above_hull_meV_per_atom": 60, "cohesive_energy_eV_per_atom": 3.63, "band_gap_eV": 0.0, "states_at_fermi_level_per_eV_per_atom": 0.39, "unenhanced_sommerfeld_coefficient_mJ_per_K2_per_mol_of_atoms": 0.92, "density_g_per_cm3": 5.8, "volume_Å3_per_atom": 19.49, "magnetic_order": "none", "dimensions_of_bonding": 3, "is_polar": false, "nearest_neighbours_Å": {"Cu–Ge": 2.47, "Mg–Ge": 2.63, "Sr–Ge": 3.26}, "neighbours": {"Sr": "8 Ge (4 at 3.26 and 4 at 3.34 Å), 6 Cu (4 at 3.28 and 2 at 3.48 Å) and 2 Mg at 3.48 Å", "Mg": "4 Ge at 2.63 Å, 4 Cu at 3.03 Å and 4 Sr at 3.48 Å", "Cu1": "4 Ge at 2.63 Å, 4 Mg at 3.03 Å and 4 Sr at 3.48 Å", "Cu2": "5 Ge (1 at 2.47 and 4 at 2.51 Å) and 4 Sr at 3.28 Å", "Ge1 and Ge2": "4 Cu at 2.51 Å, 4 Ge at 3.03 Å and 4 Sr at 3.34 Å [distorted cuboctahedron]", "Ge3": "3 Cu (1 at 2.47 and 2 at 2.63 Å), 2 Mg at 2.63 Å and 4 Sr at 3.26 Å"}, "lowest_mixture_of_other_formulas": [{"formula": "SrCu2Ge2", "space_group": "I4/mmm", "share_of_atoms": 0.5, "formation_energy_eV_per_atom": -0.403, "structure_is_from": "the Materials Project"}, {"formula": "Sr2CuGe3", "space_group": "Fmmm", "share_of_atoms": 0.3, "formation_energy_eV_per_atom": -0.617, "structure_is_from": "Alexandria"}, {"formula": "Mg2Ge", "space_group": "Fm-3m", "share_of_atoms": 0.1, "formation_energy_eV_per_atom": -0.351, "structure_is_from": "the Materials Project"}, {"formula": "Mg2Cu3Ge", "space_group": "P6_3/mmc", "share_of_atoms": 0.1, "formation_energy_eV_per_atom": -0.211, "structure_is_from": "the Materials Project"}], "energy_above_that_mixture_meV_per_atom": 60}, "notes_on_the_results": {"notes": ["No lower state came from starting with parallel spins."]}, "run_times": {"relaxation_and_ground_state": ["The learned potential PET-MAD, first guess at the structure, which DFT may not use (10 atoms): 17 s on 4 vCPUs (AMD EPYC).", "r²SCAN single point, 5 runs (10 atoms): from 13 s (192 k-points, light settings) to 29 s (432 k-points) on 4 vCPUs (AMD EPYC), summing to 1.8 min.", "r²SCAN relaxation (10 atoms, 196 k-points, 4 steps): 33 s on 4 vCPUs (AMD EPYC).", "r²SCAN single point with band energies (10 atoms, 256 k-points, bands at 115 k-points): 15 s on 16 vCPUs (AMD EPYC).", "Together these used 14 vCPU-minutes."]}}